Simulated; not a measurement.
{"formula": "MoN2", "space_group": "P6_3/mmc", "property": "Seebeck coefficient against doping and temperature", "of": {"carriers": "electrons"}, "method": {"name": "Boltzmann equation at a constant relaxation time, on HSE06's bands with spin–orbit coupling, as our own script fitted them to its levels and r²SCAN's", "program": "The DFT code and BoltzTraP2 26.3.1", "known_error": "In our only tests with gaps over 1 eV in r²SCAN, on three oxides and TiCoSb, whose gaps reach 2.2 eV, it fell short of all 14 measured coefficients, typically by a third."}, "notes": ["BoltzTraP2 interpolated the bands from 225 k-points that symmetry leaves distinct, and misses further points near the edges by about 2 meV.", "Each mass is that of one parabolic band with as many electrons and the same conductivity or Seebeck coefficient.", "The values without an axis are for grains of all orientations side by side.", "While one sign of carrier conducts, the coefficient depends on how the relaxation time changes with energy, and not on its length. The second set of values has scattering in proportion to the density of states, which in doped crystals missed measurements by more, nearly always falling short, and sometimes had the wrong sign.", "Doping only moves the Fermi level in the static crystal's bands, which is crude at 10²¹ per cm³. Phonon drag and polarons are left out, and whether the crystal can be so doped or so heated isn't calculated.", "The remaining notes are on the crystal's structure and ground state.", "The gap in r²SCAN is typically 20 to 30% too narrow, by our tests."], "caution": "Some of these results are doubtful; see the notes after them.", "structure": {"cell": {"a": 2.912, "c": 7.715}, "sites": [["Mo", "2c", "1/3", "2/3", 0.25], ["N", "4e", 0, 0, 0.0893]], "relaxed_in": "r²SCAN", "starting_structure": "a calculated one from the Open Quantum Materials Database"}, "values": {"net_doping_per_cm3": [1e+18, 1e+19, 1e+20, 1e+21], "seebeck_coefficient_microvolt_per_K": {"300 K": [-655, -456, -259, -81], "600 K": [-725, -527, -329, -141], "900 K": [-770, -573, -375, -185]}, "seebeck_coefficient_with_scattering_by_density_of_states_microvolt_per_K": {"300 K": [-638, -440, -244, -60], "600 K": [-699, -501, -303, -110], "900 K": [-728, -538, -340, -147]}, "seebeck_coefficient_by_axis_microvolt_per_K": {"a": {"300 K": [-654, -456, -258, -80], "600 K": [-722, -524, -326, -136], "900 K": [-764, -567, -369, -177]}, "c": {"300 K": [-673, -475, -278, -126], "600 K": [-801, -604, -408, -228], "900 K": [-862, -670, -472, -275]}}, "conductivity_over_relaxation_time_1e18_per_ohm_m_s": {"300 K": [0.038, 0.38, 3.8, 35], "600 K": [0.035, 0.35, 3.5, 33], "900 K": [0.033, 0.33, 3.3, 31]}, "conductivity_over_relaxation_time_by_axis_1e18_per_ohm_m_s": {"a": {"300 K": [0.056, 0.56, 5.5, 51], "600 K": [0.051, 0.51, 5.0, 47], "900 K": [0.046, 0.46, 4.6, 43]}, "c": {"300 K": [0.0032, 0.032, 0.32, 3.7], "600 K": [0.0043, 0.043, 0.43, 5.4], "900 K": [0.0061, 0.061, 0.62, 7.3]}}, "undoped_seebeck_coefficient_microvolt_per_K": {"900 K": 197}, "undoped_seebeck_coefficient_with_scattering_by_density_of_states_microvolt_per_K": {"900 K": 729}, "undoped_seebeck_coefficient_by_axis_microvolt_per_K": {"a": {"900 K": 61}, "c": {"900 K": 732}}, "undoped_conductivity_over_relaxation_time_1e18_per_ohm_m_s": {"900 K": 0.0017}, "undoped_conductivity_over_relaxation_time_by_axis_1e18_per_ohm_m_s": {"a": {"900 K": 0.002}, "c": {"900 K": 0.001}}, "undoped_carriers_of_each_sign_per_cm3": {"900 K": 1.9e+16}, "fermi_level_above_the_conduction_band_bottom_eV": {"300 K": [-0.14, -0.08, -0.02, 0.09], "600 K": [-0.32, -0.21, -0.08, 0.07], "900 K": [-0.53, -0.35, -0.17, 0.04]}, "conductivity_mass_in_electron_masses": {"300 K": [0.74, 0.74, 0.75, 0.81], "600 K": [0.8, 0.8, 0.8, 0.85], "900 K": [0.86, 0.86, 0.86, 0.9]}, "seebeck_mass_in_electron_masses": {"300 K": [3.5, 3.5, 3.4, 2.8], "600 K": [3.0, 3.0, 3.0, 2.8], "900 K": [2.9, 2.9, 2.9, 2.8]}, "highest_power_factor_over_relaxation_time_1e10_W_per_m_K2_s": {"300 K": 31, "600 K": 67, "900 K": 110}, "doping_at_that_power_factor_per_cm3": {"300 K": 3e+20, "600 K": 8e+20, "900 K": 1e+21}, "seebeck_coefficient_at_that_power_factor_microvolt_per_K": {"300 K": -166, "600 K": -158, "900 K": -185}, "gap_of_these_bands_eV": 1.5}, "ground_state": {"method": "r²SCAN", "program": "dft", "energy_above_hull_meV_per_atom": 32, "magnetic_order": "none"}, "notes_on_the_results": {"notes": ["The bands are r²SCAN's, corrected by a fit to HSE06's own levels at 62 k-points. Near the edges the fit misses a point that is left out of it by about 5 meV, on average.", "The bands have a gap of 1.50 eV, against a gap of 1.13 eV in r²SCAN with spin–orbit coupling.", "Within 0.3 eV of their bottom, the conduction bands have minima at H (2 valleys, shared by 2 bands), at Γ (one valley, 0.13 eV higher) and at Γ (one valley, 0.28 eV higher). Valleys with a barrier of under 15 meV between them count as one.", "The undoped values hang on the gap, and the coefficient above all on the assumption that electrons and holes have the same relaxation time. At 900 K they hold only for a perfect crystal, since a real one's defects can outnumber so few carriers. At 900 K the coefficient can be tens of μV/K off, since the sums count no state over 18 kT from the Fermi level. At 300 and 600 K the gap is too wide for the sums to give them.", "The highest power factor is sought among the dopings of 10¹⁷ to 10²¹ per cm³ that give the coefficient the carriers' own sign, and leave the Fermi level within 0.5 eV of the gap. At 900 K it is still rising at one of those limits."]}, "run_times": {"this_property": ["r²SCAN+SOC single point with band energies, 5 runs (6 atoms, 192 k-points): from 7 s (bands at 16 k-points) to 12 s (bands at 57 k-points) on 4 vCPUs (AMD EPYC), summing to 46 s.", "r²SCAN+SOC single point with band energies (6 atoms, 192 k-points, bands at 108 k-points): 7 s on 16 vCPUs (AMD EPYC).", "Gaussian-process model of a hybrid's correction to the bands, 3 runs: 1 s each on 4 vCPUs (AMD EPYC), summing to 3 s.", "HSE06+SOC single point with band energies, 2 runs (6 atoms, 147 k-points, light settings): 35 s (bands at 26 k-points) and 36 s (bands at 20 k-points) on 16 vCPUs (AMD EPYC).", "BoltzTraP2, band interpolation and Boltzmann transport (6 atoms, 6 bands, 225 irreducible k-points): 9 s on 4 vCPUs (AMD EPYC).", "BoltzTraP2, band interpolation and search for valleys (6 atoms, 6 bands, 225 irreducible k-points): 6 s on 4 vCPUs (AMD EPYC).", "Together these used 25 vCPU-minutes."]}}